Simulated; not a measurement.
{"formula": "NiSnSbO6", "space_group": "C2/c", "property": "magnetic ground state among collinear orders", "method": {"name": "r²SCAN+U (U = 2.4 eV on Ni)", "program": "dft", "known_error": "On oxides and halides with a U in our tests, it told rightly whether a magnet has a net moment or is an antiferromagnet in 158 of 184, missed measured ordered moments by 0.3 μB on average, and gave an order to 10 of 11 that really have none. Its competing phases and elements may have used any of our builds. Put on one zero, their energies agreed within 0.13 meV per atom in nine of ten, but about one magnetic run in fifty ended in another state."}, "notes": ["The moments are spins alone, and a site's is that within a sphere whose radius is about 0.4 of its atom's shortest bond.", "A label such as O2 counts that element's sites, in the structure's order.", "The values with spin–orbit coupling rest on a further run, with no atom moved and the spins started along c. All the others leave it out.", "In our tests on oxides, the gap in r²SCAN with a U missed measured ones by 0.5 eV on average, and was about as often too wide as too narrow."], "caution": "Some of these results are doubtful; see the notes after them.", "values": {"magnetic_order": "antiferromagnetic", "kind_of_order_is_decided_in_this_method": false, "net_moment_μB_per_formula_unit": 0.0, "site_moments_μB": {"Ni": [1.75, -1.75], "O2": [0.05, -0.05], "O3": [0.07, -0.07], "O1": [0.42, -0.42]}, "with_spin_orbit": {"sizes_of_spin_moments_μB": {"Ni": 1.75, "O": {"from": 0.05, "to": 0.42}}}, "without_it_on_the_same_k_points": {"sizes_of_spin_moments_μB": {"Ni": 1.75, "O": {"from": 0.05, "to": 0.42}}}, "list_of_orders_from_another_structure_or_filling": [{"order": "parallel spins", "energy_meV_per_magnetic_atom": 0}, {"order": "spins opposed in all of the Ni–Ni pairs at 4.29 Å and none at 5.26 Å", "energy_meV_per_magnetic_atom": 35}, {"order": "spins opposed in half of the Ni–Ni pairs at 4.29 Å and 2/3 at 5.26 Å", "energy_meV_per_magnetic_atom": 41}, {"order": "the ground state's order (spins opposed in none of the Ni–Ni pairs at 4.29 Å and 2/3 at 5.26 Å)", "energy_meV_per_magnetic_atom": 66}]}, "structure": {"cell": {"a": 5.377, "b": 9.015, "c": 8.562, "beta": 94.18}, "sites": [["Ni", "4a", 0, 0, 0], ["Sn", "4e", 0, 0.3281, 0.25], ["Sb", "4e", 0, 0.6733, 0.25], ["O", "8f", 0.1322, 0.4945, 0.6176], ["O", "8f", 0.1582, 0.1702, 0.63], ["O", "8f", 0.1736, 0.1641, 0.1313]], "relaxed_in": "r²SCAN+U (U = 2.4 eV on Ni)", "starting_structure": "a calculated one from the Alexandria database"}, "ground_state": {"method": "r²SCAN+U", "program": "dft", "energy_above_hull_meV_per_atom": 207}, "notes_on_the_results": {"notes": ["The lowest orders lie so close that the rougher and the final runs rank them differently, so the kind of order isn't decided.", "By their coarse meshes of k-points, the list's energies can be several meV off.", "The runs in the list of orders had another structure, spin state or filling of the orbitals than the ground state, so their energies don't measure the coupling of its spins.", "The crystal's relaxation began in space group P-31c with 18 atoms in the primitive cell, and didn't keep that symmetry.", "Spins are parallel out to 4.28 Å, and opposed in all of the Ni–Ni pairs at 5.25 Å and in none at 5.38 Å. The spins form alternating (010) layers, 4.5 Å apart.", "This is the lowest state found from 12 collinear starts. The list's distances and energies, per Ni, are from rougher runs with fewer k-points, on the structure to which parallel spins first relaxed. With the two compared states relaxed and with the full k-points, this state lies 2.0 meV per Ni below parallel spins. The list leaves out further states, from +68 up.", "This order ends lower than in the list, after a relaxation that strains the crystal by up to 4.7% and shifts atoms by up to 0.16 Å.", "Parallel spins gain 45 meV per Ni on leaving the crystal's symmetry, under which the electrons share a degenerate level's orbitals equally. That comes from filling some of those orbitals rather than others, together with the distortion, and mostly from the filling if the atoms hardly move. The comparison of the orders allows for it."]}}